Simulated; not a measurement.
{"formula": "Zn4TeSe3", "space_group": "P-43m", "property": "point defect", "of": {"defect": "interstitial Te"}, "method": {"name": "r²SCAN+rVV10 supercell at one k-point, searched from several starting structures in PBEsol, corrected for its size, and set against HSE06's band edges, with the energies of the states that are stable or nearly so from a larger supercell of 96 atoms", "program": "VASP 6.6.1, with our DFT code for the band edges and the permittivity, and pydefect 0.10.1 for the correction", "known_error": "This sort of defect wasn't checked systematically, but donors' levels deeper than 0.1 eV were 0.4 eV from measured ones on average, and anion vacancies' 0.6 eV; formation energies were 0.5 eV off for Schottky and Frenkel pairs, nearly all in halides, and a like calculation of neutral oxygen vacancies was 0.8 eV off; those tests had no larger supercell."}, "notes": ["Charges from +4 to −2 were calculated, in a supercell of 48 atoms whose images lie 10.0 Å apart. There, at one mean-value k-point, away from Γ, VASP relaxed 48 defect structures with PBEsol, and then, with r²SCAN+rVV10, the best at each charge that the defect held. A relaxation stops, often at its first step in the second functional, once it is predicted to gain under 4 meV more in the first or 8 meV in the second, and that gain is counted. One that runs out of steps may have up to 50 meV left. The size correction (after Kumagai and Oba) uses a static permittivity of 9.7.", "The remaining notes are on the crystal's structure and ground state.", "The gap in r²SCAN+rVV10 is typically 20 to 30% too narrow, by our tests.", "With spin–orbit coupling a gap in r²SCAN+rVV10 is usually too narrow, so it needn't be nearer the real one than the gap without."], "caution": "Some of these results are doubtful; see the notes after them.", "values": {"host_band_gap_eV": 2.13, "stable_charges": [2, 1, 0], "transition_levels": [{"charges": "+2/+1", "above_valence_band_eV": 0.28, "below_conduction_band_eV": 1.85}, {"charges": "+1/0", "above_valence_band_eV": 0.47, "below_conduction_band_eV": 1.66}], "formation_energy_with_fermi_level_at_valence_band_top_eV": {"+3": 2.96, "+2": 2.02, "+1": 2.29, "0": 2.77, "-1": 5.24, "-2": 7.63}, "formation_energy_with_fermi_level_in_mid_gap_eV": 2.77, "growth_for_these_energies": {"favours_the_defect": "most", "chemical_potentials_from_elements_at_0_K_eV": {"Te": 0.0}, "in_equilibrium_with": ["the phases into which the crystal would decompose, in its place", "elemental Te"]}, "opposite_growth": {"chemical_potentials_from_elements_at_0_K_eV": {"Te": -1.07}, "in_equilibrium_with": ["the phases into which the crystal would decompose, in its place", "elemental Zn", "solid ZnSe from the Materials Project"], "adds_to_formation_energy_eV": 1.07}, "unpaired_electrons": {"+2": 0, "+1": 1, "0": 0}, "capture_of_a_carrier": {"charge_before": 1, "captures": "electron", "zero_phonon_line_eV": 1.66, "relaxation_energy_eV": 0.25, "mean_phonon_energy_meV": 22, "huang_rhys_factor": 11.3, "classical_barrier_to_nonradiative_capture_eV": 1.96, "emission_peak_if_radiative_eV": 1.4, "emission_width_at_300_K_eV": 0.28}}, "structure": {"cell": {"a": 5.754}, "sites": [["Zn", "4e", 0.2591, 0.2591, 0.2591], ["Te", "1a", 0, 0, 0], ["Se", "3c", 0, 0.5, 0.5]], "relaxed_in": "r²SCAN+rVV10", "starting_structure": "an ordered model of a disordered alloy, made by putting other elements into a structure from the Materials Project or the Crystallography Open Database and relaxing it with the learned potential PET-OMat"}, "ground_state": {"method": "r²SCAN+rVV10", "program": "our DFT code", "energy_above_hull_meV_per_atom": 20, "magnetic_order": "none"}, "notes_on_the_results": {"notes": ["Aligned by the mean electrostatic potential, HSE06's valence-band top lies 0.30 eV below r²SCAN+rVV10's, and its conduction-band bottom 0.26 eV above r²SCAN+rVV10's, whose gap is 1.57 eV with the supercell's settings. These values leave out spin–orbit coupling, which narrows the ground state's gap by 0.17 eV. Unless it is said below, a deep level stays put while those edges move, so its depth changes by that edge's shift.", "With r²SCAN+rVV10, VASP also relaxed the states that are stable or nearly so in a larger supercell, of 96 atoms whose images lie 14.1 Å apart, and corrected them likewise. That changed their energies by −0.09 eV at +2, −0.02 eV at +1 and +0.05 eV at 0. The results include those changes, while the structures, the relaxation that follows a capture and any other state's energy are the first cell's. Counting from the valence-band top, the first cell alone gave (+2/+1) at 0.21 eV; (+1/0) at 0.40 eV.", "No negative state was found to be stable in the gap (though the crossing (0/−1) lies only 0.34 eV inside the conduction band).", "At a charge of 0, it has 1 Se at 2.47 Å and 2 Zn at 2.53 to 2.57 Å, and one Se atom has moved 1.4 Å away from it. At a charge of +1, with one unpaired electron and 49% of the atoms' spin on one Te, it has 1 Se at 2.43 Å and 2 Zn at 2.61 to 2.66 Å, and one Se atom has moved 1.5 Å away from it. At a charge of +2, it has 1 Se at 2.55 Å and 3 Zn at 2.66 to 2.70 Å, and one Se atom has moved 2.1 Å away from it.", "At a charge of −2 it or the atoms near it can rearrange, but the best such structure that was found misses being stable by 0.61 eV where it comes nearest: it has 3 Zn at 2.48 Å, and 3 Se atoms have moved 0.8 Å away from it.", "These energies put the crystal 20 meV per atom above its competing phases of other formulas, which is within the functional's error, so it is taken as level with them, which narrows the chemical potentials' range or fixes them.", "At a charge of +1 the defect can capture an electron from the conduction-band bottom, which frees 1.66 eV. The atoms then move, by 2.8 amu^½ Å in mass-weighted distance, and give 0.25 eV to phonons, so the emission peaks at 1.40 eV. Of that relaxation, 0.08 eV is the correction for the cell's size, mostly for the ions' polarisation beyond it. The motion and its forces are only those within the cell. By the forces that set off that motion, the phonons' mean energy is 22 meV, and so the Huang–Rhys factor is 11. That makes the band 0.18 eV wide at half its height in the cold, and 0.28 eV at 300 K. The two states' parabolas cross 2.0 eV up, which is the classical barrier to capture without light. Any error in HSE06's gap passes into these energies. Stiff modes rule the phonons' mean energy, so the Huang–Rhys factor is a lower bound. In our tests in GaN, this method's emission peaks were 0.15 to 0.9 eV too low.", "That near the valence-band top, and at so high a charge, (+2/+1) may not lie in the gap at all, given the error of the correction for the cell's size.", "With the Fermi level at the valence-band top, the formation energy is 3.62 eV at a charge of +4. By these runs that charge is never stable, and in a larger cell the defect may not keep it.", "At a charge of +3, where it isn't stable, the last carriers may be the band's own, which only so small a cell holds near the defect. The size correction reaches 2.4 eV in the first supercell, so the energy at a charge of +3 is less sure. The level (+2/+1) lies inside r²SCAN's own valence band, and would leave the gap if it moved with that edge to HSE06's. The charge +1 is stable by only 0.10 eV, which is within this method's error, so it may not be stable at all. Each charge's spin was chosen in PBEsol, at a k-point that splits degenerate levels, so a higher one may be the true one. Only its likeliest places were calculated, so a lower one may have been missed. At a charge of +2 it has pushed one Se so far that it may have taken that atom's site, and left that atom as the interstitial. The two may then cost less apart. Only the nearest neighbours are listed, so longer bonds may be left out."]}, "run_times": {"this_property": ["Our DFT code, r²SCAN single point, 2 runs (8 atoms): 8 s (54 k-points) and 8 s (256 k-points) on 4 vCPUs (AMD EPYC).", "Our DFT code, r²SCAN single point with band energies, 3 runs (8 atoms): from 7 s (54 k-points, bands at 3 k-points) to 10 s (54 k-points, bands at 36 k-points) on 4 vCPUs (AMD EPYC), summing to 25 s.", "Our DFT code, HSE06 single point (8 atoms, 54 k-points): 17 s on 16 vCPUs (AMD EPYC).", "Our DFT code, r²SCAN DFPT Γ-point phonons, permittivity and Born charges with their ground state (8 atoms, 5×5×5 k-mesh, 7×7×7 k-mesh for the density and further k-points of its own for the field's response): 40 s on 16 vCPUs (AMD EPYC).", "pydefect, finite-size charge corrections, 46 runs: 2 to 4 s each on 4 vCPUs (AMD EPYC), summing to 2.0 min.", "Its runs, timed or not, include those on the perfect crystal, and any on an element, but not those behind its hull of competing phases."]}}